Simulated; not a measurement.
{"formula": "K2Ni(CO3)2·4H2O", "space_group": "P2_1/c", "property": "refractive index and optical absorption", "method": {"name": "r²SCAN+U+rVV10 by independent particles, moved to HSE06's gap, without excitons, local fields, phonons or spin–orbit coupling", "program": "dft", "known_error": "We have no test on magnets, and in our tests on 54 other crystals with direct gaps over 1.2 eV, it missed the refractive index measured below the gap by 3% on average."}, "notes": ["In a magnet one shift for all transitions is crude, and those within an ion's own shell, which colour many such crystals, are missing.", "The onsets share the error of HSE06's gap. In our tests on 44 magnetic insulators of 3d metals, HSE06 missed the measured gap, mostly an edge of absorption, by 0.7 eV on average, and was usually too wide.", "Coordinates of k are in the reciprocal axes of the conventional cell.", "The remaining notes are on the crystal's structure and ground state.", "In our tests on oxides of divalent Mn or Ni, the gap in r²SCAN with a U was mostly too narrow, by up to 1.8 eV.", "r²SCAN+U+rVV10 can choose the wrong magnetic order, or give one to a crystal that really has none."], "caution": "Some of these results are doubtful; see the notes after them.", "structure": {"cell": {"a": 6.586, "b": 6.122, "c": 12.02, "beta": 112.05}, "sites": [["K", "4e", 0.2329, 0.1367, 0.3156], ["Ni", "2a", 0, 0, 0], ["H", "4e", 0.1917, 0.654, 0.3602], ["H", "4e", 0.2032, 0.696, 0.9736], ["H", "4e", 0.3074, 0.1873, 0.5703], ["H", "4e", 0.429, 0.0905, 0.108], ["C", "4e", 0.2563, 0.6442, 0.1723], ["O", "4e", 0.101, 0.7224, 0.4012], ["O", "4e", 0.1212, 0.6948, 0.6493], ["O", "4e", 0.301, 0.1568, 0.0454], ["O", "4e", 0.3179, 0.5499, 0.2751], ["O", "4e", 0.3298, 0.5757, 0.0927]], "relaxed_in": "r²SCAN+U+rVV10 (U = 2.4 eV on Ni)", "starting_structure": "a measured one from the Crystallography Open Database"}, "values": {"refractive_index_at_long_wavelengths": 1.55, "electronic_permittivity": 2.41, "refractive_index_at_589_nm": 1.57, "refractive_index_at_589_nm_by_polarisation": {"nearly perpendicular to the bc plane": 1.53, "along b": 1.56, "at 7° from c": 1.6}, "birefringence_at_long_wavelengths": 0.062, "birefringence_at_589_nm": 0.065, "abbe_number": 69, "onset_of_direct_absorption_at_1_per_μm_eV": 6.24, "onset_above_band_gap_eV": 0.42, "onset_of_direct_absorption_at_10_per_μm_eV": 6.31, "direct_absorption_at_589_nm_per_μm": 0, "efficiency_of_an_ideal_solar_cell_0.5_μm_thick_by_direct_absorption_percent": 0.0}, "ground_state": {"method": "r²SCAN+U+rVV10", "program": "dft", "energy_above_hull_meV_per_atom": 0, "magnetic_order": "ferromagnetic", "kind_of_order_is_decided_in_this_method": false}, "notes_on_the_results": {"notes": ["Every transition is moved up by 1.37 eV, which makes the least direct gap 6.24 eV, as in HSE06. The band gap in HSE06 is 5.82 eV, and without a phonon or the flip of a spin nothing is absorbed between the two.", "The transition across r²SCAN+U+rVV10's least direct gap, at a point near k = (0.5, 0.3, 0), is forbidden or nearly so: its Kane energy 2|p|²/m is under 0.01 eV. The first transition at that point whose mean Kane energy is 1 eV or more lies 2.14 eV higher. But absorption is strong just above that gap, so the transition across the least direct gap doesn't describe the edge.", "Some polarisation reaches 1 per μm at 6.24 eV, but from 6.82 to 7.04 eV none does, and only at 7.20 eV do they all. The first polarisation lies along b and the last at 50° from c, 90° apart. In between, the strongest absorption falls back to 0.02 per μm, at 6.54 eV.", "Up to 13 eV, the mean ε₂, smoothed, has peaks of 0.52 at 6.4 eV, 1.8 at 8.5 eV, 4.2 at 9.3 eV and 1.1 at 10.2 eV.", "A weaker band lies below the main absorption, and the onset at 1 per μm may be either's.", "The remaining notes are on the crystal's structure and ground state.", "The magnetic order is undecided, since the lowest states are too close to rank with confidence."]}, "run_times": {"this_property": ["HSE06 single point with band energies (46 atoms, 12 k-points, bands at 10 k-points, spin-polarised): 94 s on 16 vCPUs (AMD EPYC).", "r²SCAN+U+rVV10 single point with independent-particle optics, 2 runs (46 atoms, 90 k-points, spin-polarised): 2.1 min (1 k-point for the optics, 85 empty bands) and 31 min (120 empty bands) on 16 vCPUs (AMD EPYC).", "Together these used 9.2 vCPU-hours."]}}